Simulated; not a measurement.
{"formula": "SrClF", "space_group": "P4/nmm", "property": "the elastic constants, and the bulk, shear and Young's moduli, in a hybrid", "method": {"name": "small strains in a hybrid, starting from the crystal as relaxed in HSEsol", "program": "dft", "run_in": "HSEsol", "as_run": ["The DFT code strained the relaxed crystal in HSEsol. Its stresses are corrected for a coarse k-mesh by runs of r²SCAN."], "in_general": "The crystal is strained slightly along each independent direction, in the hybrid that relaxed it and its own magnetic order. Each cell's atoms are relaxed on a coarse k-mesh, and r²SCAN's change of stress on a fine one corrects for that, except in a magnetic or correlated insulator, or where a strain nearly closes r²SCAN's gap. The moduli are Hill's means at 0 K. The DFT code relaxes the crystal and each strained cell's atoms, and gives the stresses. Our own scripts combine them and fit the constants."}, "notes": ["The DFT code strained the relaxed crystal in HSEsol. Its stresses are corrected for a coarse k-mesh by runs of r²SCAN."], "values": {"bulk_modulus_in_GPa": 56, "shear_modulus_in_GPa": 28, "Young's_modulus_in_GPa": 72}, "structure": {"origin_choice": 2, "cell": {"a": 4.079, "c": 6.903}, "sites": [["Sr", "2c", 0.25, 0.25, 0.2003], ["Cl", "2c", 0.25, 0.25, 0.6441], ["F", "2a", 0.75, 0.25, 0]], "relaxed_in": "HSEsol", "starting_structure": "a measured one from the Crystallography Open Database"}, "notes_on_the_results": {"notes": ["Elastic constants in GPa (atoms relaxed under strains of about 1%, x along a and y in the plane of a and b): C₁₁ = 97.1, C₁₂ = 29.6, C₁₃ = 43.2, C₃₃ = 78.9, C₄₄ = 29.8, C₆₆ = 32.2.", "A polycrystal, by Hill's mean: bulk modulus 56.1 GPa, shear modulus 28.2 GPa, Young's modulus 72.4 GPa, Poisson's ratio 0.28.", "Held at the hybrid's lattice and not its own, and with its atoms relaxed, r²SCAN gives a bulk modulus of 63.7 GPa and a shear modulus of 30.9 GPa."]}, "run_times": {"this_calculation": ["r²SCAN relaxation in a fixed cell for the elastic constants, 5 runs (6 atoms, 150 k-points, 4 steps): 7 to 10 s each on 4 vCPUs (Intel Xeon), summing to 45 s.", "HSEsol relaxation in a fixed cell for the elastic constants, 4 runs (6 atoms, 32 k-points, 3 steps): 12 to 19 s each on 16 vCPUs (AMD EPYC), summing to 69 s.", "r²SCAN single point for the elastic constants, 8 runs (6 atoms): from 4 s (32 k-points) to 6 s (150 k-points) on 4 vCPUs (Intel Xeon), summing to 41 s.", "Together these used 24 vCPU-minutes."]}}